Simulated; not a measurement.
{"series": "Core levels after adsorption of water and the alcohols, ROH, on hydroxylated monoclinic HfO₂(001), with 7.6 bridging OH per nm²", "what_changes": "the group R", "about": "These values are gathered from the members' own records, and the series may have further members that aren't given here. A pair of members is compared in the methods that have both. The methods disagree on it if two put it in opposite orders, each by more than any stated margin, and it's otherwise too close to tell if one is within that margin. Signs are counted likewise. A percentage is null where the mean size is within the margin. Agreement between methods doesn't show that they're right.", "quantities": [{"quantity": "O 1s binding energy from the clean face's vacuum level, in eV", "methods_and_checks": ["Plane-wave PAW DFT in VASP 6.6.1, as the difference of total energies with and without a core hole, corrected on a surface for the hole's periodic images. Each functional takes the same structure, which r²SCAN+rVV10 in our DFT code relaxed, mostly from a learned potential's proposal. Each element's binding energies are tied to one measured line, so the functionals' agreement on their size shows little, and it's their changes between members that test them. The runs have a frozen core, and on our test molecules r²SCAN's 2p shifts of Al, Si, P and S were on average 6 to 7% larger than all-electron PySCF's, by up to 0.6 eV, and some metals' were off by as large a share or more. A small shift whose initial- and final-state parts nearly cancel can be off by a larger one. A member with unlike atoms of an element gives the sort that its note names. Unless the quantity names an element, that atom can be of another element from one member to the next, as the one that binds comes first. Outside metals each face has its own zero, its vacuum level, so a change of binding energy between faces includes that of their potentials, and spectra wouldn't show it as it stands. Members can differ in their site and coverage, and their own records have the known errors."], "members": [{"member": "H2O", "note": "1s of O in H2O, bonded to 2 H, and to Hf of the surface; its sort is unchecked against measurements", "r²SCAN": 538.94, "HSE06": 538.97, "PBEsol": 538.79}, {"member": "MeOH", "note": "1s of O in MeOH, bonded to H and C, and to Hf of the surface; its sort is unchecked against measurements", "r²SCAN": 538.76, "HSE06": 538.79, "PBEsol": 538.74}, {"member": "EtOH", "note": "1s of O in EtOH, bonded to H and C, and to Hf of the surface; its sort is unchecked against measurements", "r²SCAN": 538.52, "HSE06": 538.55, "PBEsol": 538.51}, {"member": "iPrOH", "note": "1s of O in iPrOH, bonded to H and C, and to Hf of the surface; its sort is unchecked against measurements", "r²SCAN": 538.34, "HSE06": 538.37, "PBEsol": 538.33}], "agreement": {"margin": 0.1, "all methods": {"on_each_member's_sign": {"agree": 4, "disagree": 0}, "on_each_pair's_order": {"agree": 5, "disagree": 0, "too_close_to_tell": 1}}, "HSE06 against r²SCAN": {"on_each_member's_sign": {"agree": 4, "disagree": 0}, "on_each_pair's_order": {"agree": 6, "disagree": 0}, "mean_difference": 0.03, "mean_absolute_difference_as_percent_of_the_mean_size": 0.0, "mean_absolute_difference_in_changes_between_members_as_percent_of_their_mean_size": 0.0}, "PBEsol against r²SCAN": {"on_each_member's_sign": {"agree": 4, "disagree": 0}, "on_each_pair's_order": {"agree": 5, "disagree": 0, "too_close_to_tell": 1}, "mean_difference": -0.0475, "mean_absolute_difference_as_percent_of_the_mean_size": 0.0, "mean_absolute_difference_in_changes_between_members_as_percent_of_their_mean_size": 21.1}}}, {"quantity": "shift of the named atom's line from the free molecule's, in eV", "methods_and_checks": ["Plane-wave PAW DFT in VASP 6.6.1, as the difference of total energies with and without a core hole, corrected on a surface for the hole's periodic images. Each functional takes the same structure, which r²SCAN+rVV10 in our DFT code relaxed, mostly from a learned potential's proposal. Each element's binding energies are tied to one measured line, so the functionals' agreement on their size shows little, and it's their changes between members that test them. The runs have a frozen core, and on our test molecules r²SCAN's 2p shifts of Al, Si, P and S were on average 6 to 7% larger than all-electron PySCF's, by up to 0.6 eV, and some metals' were off by as large a share or more. A small shift whose initial- and final-state parts nearly cancel can be off by a larger one. A member with unlike atoms of an element gives the sort that its note names. Unless the quantity names an element, that atom can be of another element from one member to the next, as the one that binds comes first. Outside metals each face has its own zero, its vacuum level, so a change of binding energy between faces includes that of their potentials, and spectra wouldn't show it as it stands. Members can differ in their site and coverage, and their own records have the known errors."], "members": [{"member": "H2O", "note": "1s of O in H2O, bonded to 2 H, and to Hf of the surface; counted from free H2O's O bonded to 2 H; its sort is unchecked against measurements", "r²SCAN": -0.96, "HSE06": -0.93, "PBEsol": -1.11}, {"member": "MeOH", "note": "1s of O in MeOH, bonded to H and C, and to Hf of the surface; counted from free MeOH's O bonded to H and C; its sort is unchecked against measurements", "r²SCAN": -0.34, "HSE06": -0.31, "PBEsol": -0.44}, {"member": "EtOH", "note": "1s of O in EtOH, bonded to H and C, and to Hf of the surface; counted from free EtOH's O bonded to H and C; its sort is unchecked against measurements", "r²SCAN": -0.24, "HSE06": -0.21, "PBEsol": -0.32}, {"member": "iPrOH", "note": "1s of O in iPrOH, bonded to H and C, and to Hf of the surface; counted from free iPrOH's O bonded to H and C; its sort is unchecked against measurements", "r²SCAN": -0.16, "HSE06": -0.12, "PBEsol": -0.23}], "agreement": {"margin": 0.1, "all methods": {"on_each_member's_sign": {"agree": 4, "disagree": 0}, "on_each_pair's_order": {"agree": 4, "disagree": 0, "too_close_to_tell": 2}}, "HSE06 against r²SCAN": {"on_each_member's_sign": {"agree": 4, "disagree": 0}, "on_each_pair's_order": {"agree": 4, "disagree": 0, "too_close_to_tell": 2}, "mean_difference": 0.0325, "mean_absolute_difference_as_percent_of_the_mean_size": 7.6, "mean_absolute_difference_in_changes_between_members_as_percent_of_their_mean_size": 1.2}, "PBEsol against r²SCAN": {"on_each_member's_sign": {"agree": 4, "disagree": 0}, "on_each_pair's_order": {"agree": 4, "disagree": 0, "too_close_to_tell": 2}, "mean_difference": -0.1, "mean_absolute_difference_as_percent_of_the_mean_size": 23.5, "mean_absolute_difference_in_changes_between_members_as_percent_of_their_mean_size": 10.4}}}, {"quantity": "shift from the substrate's own line, of a surface atom that the species has changed, in eV", "methods_and_checks": ["Plane-wave PAW DFT in VASP 6.6.1, as the difference of total energies with and without a core hole, corrected on a surface for the hole's periodic images. Each functional takes the same structure, which r²SCAN+rVV10 in our DFT code relaxed, mostly from a learned potential's proposal. Each element's binding energies are tied to one measured line, so the functionals' agreement on their size shows little, and it's their changes between members that test them. The runs have a frozen core, and on our test molecules r²SCAN's 2p shifts of Al, Si, P and S were on average 6 to 7% larger than all-electron PySCF's, by up to 0.6 eV, and some metals' were off by as large a share or more. A small shift whose initial- and final-state parts nearly cancel can be off by a larger one. A member with unlike atoms of an element gives the sort that its note names. Unless the quantity names an element, that atom can be of another element from one member to the next, as the one that binds comes first. Outside metals each face has its own zero, its vacuum level, so a change of binding energy between faces includes that of their potentials, and spectra wouldn't show it as it stands. Members can differ in their site and coverage, and their own records have the known errors."], "members": [{"member": "H2O", "note": "4f7/2 of surface Hf bonded to 6 O, and to O of the species; its sort is unchecked against measurements", "r²SCAN": 0.11, "HSE06": 0.11, "PBEsol": 0.1}, {"member": "MeOH", "note": "4f7/2 of surface Hf bonded to 6 O, and to O of the species; its sort is unchecked against measurements", "r²SCAN": 0.06, "HSE06": 0.07, "PBEsol": 0.06}, {"member": "EtOH", "note": "4f7/2 of surface Hf bonded to 6 O, and to O of the species; its sort is unchecked against measurements", "r²SCAN": 0.06, "HSE06": 0.07, "PBEsol": 0.06}, {"member": "iPrOH", "note": "4f7/2 of surface Hf bonded to 6 O, and to O of the species; its sort is unchecked against measurements", "r²SCAN": 0.04, "HSE06": 0.05, "PBEsol": 0.05}], "agreement": {"margin": 0.1, "all methods": {"on_each_member's_sign": {"agree": 0, "disagree": 0, "too_close_to_tell": 4}, "on_each_pair's_order": {"agree": 0, "disagree": 0, "too_close_to_tell": 6}}, "HSE06 against r²SCAN": {"on_each_member's_sign": {"agree": 1, "disagree": 0, "too_close_to_tell": 3}, "on_each_pair's_order": {"agree": 0, "disagree": 0, "too_close_to_tell": 6}, "mean_difference": 0.0075, "mean_absolute_difference_as_percent_of_the_mean_size": null, "mean_absolute_difference_in_changes_between_members_as_percent_of_their_mean_size": null}, "PBEsol against r²SCAN": {"on_each_member's_sign": {"agree": 0, "disagree": 0, "too_close_to_tell": 4}, "on_each_pair's_order": {"agree": 0, "disagree": 0, "too_close_to_tell": 6}, "mean_difference": 0.0, "mean_absolute_difference_as_percent_of_the_mean_size": null, "mean_absolute_difference_in_changes_between_members_as_percent_of_their_mean_size": null}}}, {"quantity": "C 1s binding energy from the clean face's vacuum level, in eV", "methods_and_checks": ["Plane-wave PAW DFT in VASP 6.6.1, as the difference of total energies with and without a core hole, corrected on a surface for the hole's periodic images. Each functional takes the same structure, which r²SCAN+rVV10 in our DFT code relaxed, mostly from a learned potential's proposal. Each element's binding energies are tied to one measured line, so the functionals' agreement on their size shows little, and it's their changes between members that test them. The runs have a frozen core, and on our test molecules r²SCAN's 2p shifts of Al, Si, P and S were on average 6 to 7% larger than all-electron PySCF's, by up to 0.6 eV, and some metals' were off by as large a share or more. A small shift whose initial- and final-state parts nearly cancel can be off by a larger one. A member with unlike atoms of an element gives the sort that its note names. Unless the quantity names an element, that atom can be of another element from one member to the next, as the one that binds comes first. Outside metals each face has its own zero, its vacuum level, so a change of binding energy between faces includes that of their potentials, and spectra wouldn't show it as it stands. Members can differ in their site and coverage, and their own records have the known errors."], "members": [{"member": "MeOH", "note": "1s of C in MeOH, bonded to 3 H and O; its sort is unchecked against measurements", "r²SCAN": 292.15, "HSE06": 292.22, "PBEsol": 292.02}, {"member": "EtOH", "note": "1s of C in EtOH, bonded to 2 H, O and C; its sort is unchecked against measurements", "r²SCAN": 292.12, "HSE06": 292.2, "PBEsol": 292.04}, {"member": "iPrOH", "note": "1s of C in iPrOH, bonded to H, O and 2 C; its sort is unchecked against measurements", "r²SCAN": 292.09, "HSE06": 292.19, "PBEsol": 292.05}], "agreement": {"margin": 0.1, "all methods": {"on_each_member's_sign": {"agree": 3, "disagree": 0}, "on_each_pair's_order": {"agree": 0, "disagree": 0, "too_close_to_tell": 3}}, "HSE06 against r²SCAN": {"on_each_member's_sign": {"agree": 3, "disagree": 0}, "on_each_pair's_order": {"agree": 0, "disagree": 0, "too_close_to_tell": 3}, "mean_difference": 0.0833, "mean_absolute_difference_as_percent_of_the_mean_size": 0.0, "mean_absolute_difference_in_changes_between_members_as_percent_of_their_mean_size": null}, "PBEsol against r²SCAN": {"on_each_member's_sign": {"agree": 3, "disagree": 0}, "on_each_pair's_order": {"agree": 0, "disagree": 0, "too_close_to_tell": 3}, "mean_difference": -0.0833, "mean_absolute_difference_as_percent_of_the_mean_size": 0.0, "mean_absolute_difference_in_changes_between_members_as_percent_of_their_mean_size": null}}}]}